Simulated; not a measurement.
{"formula": "La5Ni2Sn", "space_group": "I4/mcm", "property": "Mössbauer parameters", "of": {"nucleus": "119Sn"}, "method": {"name": "r²SCAN", "program": "dft", "known_error": "In our tests its isomer shifts missed 27 measured ones by 0.12 mm/s on average, and its splittings were typically a quarter off, and too large for tin(II)."}, "notes": ["The parameters are for atoms at rest. Velocities are for the γ ray of 23.87 keV. The splitting has the sign of eQVzz, for the excited level's tabulated quadrupole moment Q of −132 mb (Stone, IAEA, INDC(NDS)-0833, 2021).", "The hyperfine field rests on the calculated magnetic order, leaves out its orbital and dipolar parts, and isn't given as a value. At Sb in Pd₂MnSb it was 15% too large (Phys. Rev. C 13, OSTI 7362589).", "The isomer shift is against CaSnO₃ or SnO₂, from the density at the nucleus by a straight line that is fitted to the measured shifts of 27 sites. How well it ranks similar crystals hasn't been tested.", "Spin–orbit coupling is left out, which can move the gradients at and beside Sn. In our tests it moved some heavy elements' by next to nothing, and Bi's in Bi₂Se₃ by over half.", "The gradients are those of the magnetic state, whose order, uneven filling of the orbitals or slight distortion can give a site a gradient or an asymmetry that the structure's symmetry forbids."], "caution": "The crystal's structure or ground state is in some doubt; see the notes after the results.", "structure": {"cell": {"a": 8.12, "c": 13.801}, "sites": [["La", "4c", 0, 0, 0], ["La", "16l", 0.1567, 0.6567, 0.1359], ["Ni", "8h", 0.3745, 0.8745, 0], ["Sn", "4a", 0, 0, 0.25]], "relaxed_in": "r²SCAN", "starting_structure": "a calculated one from the Alexandria database"}, "values": {"sites": {"Sn": {"isomer_shift_mm_per_s": 1.83, "quadrupole_splitting_mm_per_s": 0.35, "Vzz_1e21_V_per_m2": -4.21, "asymmetry": 0, "Vzz_axis": "along c (towards a neighbouring La)", "contact_hyperfine_field_T": null}}}, "ground_state": {"method": "r²SCAN", "program": "dft", "energy_above_hull_meV_per_atom": 30, "magnetic_order": "ferromagnetic", "kind_of_order_is_decided_in_this_method": false}, "notes_on_the_results": {"notes": ["At Sn the calculation gives a contact hyperfine field of −1.4 T, counted as positive along the crystal's net spin moment.", "By Löwdin's projections, Sn's valence shell holds 1.37 s and 3.15 p electrons, of which the p orbital along the axis of Vzz holds 1.07 electrons, and the two across it 1.04 each on average. These counts move charge from anions to cations, so they compare only between sites with like neighbours, and to about 0.03 electron. In our tests an imbalance of under 0.2 electron followed the gradient poorly. In a few test crystals an s electron was worth about +3.6 mm/s of shift, and a p electron −0.4.", "The remaining notes are on the crystal's structure and ground state.", "The magnetic order is undecided, since the lowest states are too close to rank with confidence. DFT often gives a metal weak moments that the real one lacks, so this one's may not be real."]}, "run_times": {"this_property": ["r²SCAN single point with electric field gradients, 2 runs (16 atoms, spin-polarised): 3.5 min (432 k-points) and 5.7 min (200 k-points) on 16 vCPUs.", "r²SCAN single point (16 atoms, 200 k-points, spin-polarised): 5.5 min on 16 vCPUs (AMD EPYC).", "Together these used 3.9 vCPU-hours."]}}